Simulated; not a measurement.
{"formula": "CuTa4Te4Se4", "space_group": "F-43m", "property": "electric field gradients and quadrupole couplings", "method": {"name": "r²SCAN", "program": "dft", "known_error": "In our tests on 74 crystals, 83 quadrupole couplings of various elements lay typically 10% from the measured ones, and within 25% four times in five, though small ones can be far off."}, "notes": ["The gradients are for atoms at rest. Vzz is the tensor's principal value of largest size. A coupling is the size of eQVzz/h, for the isotope's tabulated quadrupole moment Q (Stone, IAEA, INDC(NDS)-0833, 2021).", "Spin–orbit coupling is left out, which can move the gradients at and beside Ta and Te. In our tests it moved some heavy elements' by next to nothing, and Bi's in Bi₂Se₃ by over half."], "caution": "Some of these results are doubtful; see the notes after them.", "structure": {"cell": {"a": 10.855}, "sites": [["Cu", "4a", 0, 0, 0], ["Ta", "16e", 0.4006, 0.4006, 0.4006], ["Te", "16e", 0.1336, 0.1336, 0.1336], ["Se", "16e", 0.6308, 0.6308, 0.6308]], "relaxed_in": "r²SCAN", "starting_structure": "a guess, made by putting other elements into another crystal's structure, and relaxing or resizing it with learned potentials"}, "values": {"sites": {"Cu": {"Vzz_1e21_V_per_m2": 0.0}, "Ta": {"Vzz_1e21_V_per_m2": 1.26, "asymmetry": 0.0, "Vzz_axis": "along ⟨111⟩", "isotope": "181Ta", "quadrupole_coupling_size_MHz": 96.5, "highest_NQR_line_MHz": 20.7}, "Te": {"Vzz_1e21_V_per_m2": 8.36, "asymmetry": 0.0}, "Se": {"Vzz_1e21_V_per_m2": -0.36, "asymmetry": 0.0}}}, "ground_state": {"method": "r²SCAN", "program": "dft", "energy_above_hull_meV_per_atom": 15, "magnetic_order": "none"}, "notes_on_the_results": {"notes": ["At Ta, a coarser mesh of k-points changes the gradient by 16%.", "Among the atoms of Ta, Vzz lies along 4 different directions.", "By Löwdin's projections, Ta's d orbitals hold 3.96 electrons, and dxy + dx²−y² − (dxz + dyz)/2 − dz² is +0.07, with z along the axis of Vzz. These counts move charge from anions to cations, so they compare only between sites with like neighbours, and to about 0.03 electron. A positive imbalance makes Vzz more positive, but uneven p orbitals, which aren't counted, often outweigh it.", "At Te and Se, a coarser mesh of k-points may change the gradient by up to a quarter, or by 0.04 × 10²¹ V/m² where it is small.", "The remaining notes are on the crystal's structure and ground state.", "Spin–orbit coupling takes the ground state's density of states at the Fermi level from 0.62 to 0.49 per eV per atom."]}, "run_times": {"this_property": ["r²SCAN single point with electric field gradients, 2 runs (13 atoms): 31 s (7×7×7 k-mesh) and 47 s (9×9×9 k-mesh) on 4 vCPUs (AMD EPYC).", "r²SCAN single point (13 atoms, 7×7×7 k-mesh): 41 s on 4 vCPUs (AMD EPYC).", "Together these used 7.9 vCPU-minutes."]}}